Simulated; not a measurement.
{"title": "C₂H₅* → H* + C₂H₄(g), at two neighbouring top atoms (Ga–C₂H₅ and Ga–H) on otherwise H-covered GaN(0001)", "sort": "β-hydride elimination", "process": "epitaxy on GaN from the vapour, or its doping, pretreatment or contamination", "equation": "C₂H₅* → H* + C₂H₄(g)", "surface": "H-covered GaN(0001): the face that ends in Ga. Three top atoms in four bear H, except at the reacting site. The site is two neighbouring top atoms (Ga and Ga), of which the first bears C₂H₅ and the second H. In the equation, * marks a group on the surface.", "series": [{"series": "β-hydride elimination, as the crystal changes (reaction: C₂H₅* → H* + C₂H₄(g); face: (0001); cover of the other sites: H; site: two neighbouring top atoms; other atom's group: H)", "what_changes": "the crystal", "here": "GaN, at two neighbouring top atoms (Ga–C₂H₅ and Ga–H), with one top atom in four uncovered"}], "method": {"slab": "The slab has 8 atomic layers, and was built at the bulk's r²SCAN+rVV10 lattice constants. Its lowest two layers are held, as is the underside's ending of H on three dangling bonds in four and BF₃ on the fourth. The top's reconstruction and cover were chosen, and weren't tested against others. For this record DFT relaxed all but the 45 held atoms of the slab's 132 (Ga₄₈B₃C₂H₂₂N₄₈F₉), in a periodic cell of 11.01 by 11.01 Å at 120° (1.05 nm²) that is 27.5 Å high.", "dft": "Plane-wave PAW DFT in our DFT code, with a cutoff of 570 eV (around which the plane waves fade out), a 2×2 mesh of k-points shifted from Γ by 0.5 and 0.5 of a step, Gaussian smearing of 0.02 eV and a dipole correction. Each gas is one molecule in a box, at the same cutoff. Structures were converged on r²SCAN+rVV10's own forces, to 0.03 eV/Å unless a doubt says otherwise, by our optimiser, in which a learned potential only chooses the next point. Each energy is then a single point with a search for lower electronic states, magnetic ones included. The values in HSE06-D3(BJ), rev-vdW-DF2, RPBE and ωB97M-V are such single points on r²SCAN+rVV10's structures, and not those methods' own minima or saddles. RPBE has no dispersion term, so can put a state that dispersion binds, as it does a large adsorbed molecule, far too high.", "search": "Paths were searched with the potential PET-MAD (PET-MAD-S 1.6, learned from r²SCAN without spin), with D3(BJ) added. From 3 choices of reacting atoms it relaxed 97 poses with the bonds half made, tried to climb from 6 of them to saddles, and drove the bonds from 10 other starts, and found 8 paths, repeats included. The choices were of these sorts: the group's β H atom goes to the Ga atom that bore the alkyl; the group's β H atom goes to a surface Ga atom that is two bonds from its site. 2 of the lowest paths were then tried in DFT. The record gives one that runs downhill from the gas if there is one, and otherwise the lowest, preferring those without side reactions. Each saddle has a negative curvature in DFT, and was followed down on both sides. A lower path, or another reaction altogether, may exist.", "zero_point_terms": "They are harmonic, from the vibrations of 14 atoms at and around the reacting bonds, with all the others held. Each is for r²SCAN+rVV10's own states, and needn't suit a method whose value is between others.", "warnings": "The optimiser's points go through the program's interface for dynamics, which can warn of a trajectory's energy whenever the search jumps to an unrelated structure. A real change of electronic state at a given structure shows against its single point, and is then listed as a doubt."}, "known_errors": ["Too few measurements were found to check this sort of step. Against 2 barriers to ethylene's leaving from ethyl groups on Si(001), with and without Ge, with zero-point terms added and the lowest of our mechanisms for each, r²SCAN+rVV10 was off by 0.06 eV on average (3% of their mean size), and too high in 1. On the same structures the error was 0.17 eV (9%) in HSE06-D3(BJ), 0.16 eV (8%) in rev-vdW-DF2, 0.59 eV (31%) in RPBE. Both references rest on desorption peaks with an assumed prefactor, and are uncertain by about 15%.", "In 94 random steps of this kind, a second search with two to four times the tries found a path more than 0.1 eV lower, or one with no barrier, in 6, where barriers averaged 1.0 eV. Six slower ones hadn't ended, and neither search can find a mechanism that wasn't among its routes.", "On our structures, mostly of non-metals, VASP's single points repeated 133 of r²SCAN+rVV10's barriers to 0.008 eV on average (1% of their mean size), and 159 reaction energies to 0.012 eV (1%). A finer k-mesh moved such values by under 0.01 eV on average (under 1%), and by 0.17 eV at most.", "Energies are electronic ones, extrapolated to no smearing, with no zero-point, thermal or entropy terms and no spin–orbit coupling. They hold for this slab and coverage, and the slab's size wasn't varied for this case."], "reacting_bonds": {"site_and_mechanism": "the group's β H atom goes to a surface Ga atom that is two bonds from its site", "bonds_to_form": ["H129–Ga10"], "bonds_to_break": ["C127–H129"], "bonds_free_to_break_or_stay": ["Ga6–C127", "Ga6–C126"]}, "outcome": "One saddle was found on the path. The path's largest rise is from the surface before the step to the products apart.", "values": [{"quantity": "barrier", "definition": "The energy of the saddle less that of the surface before the step.", "eV": {"r²SCAN+rVV10": 1.03, "HSE06-D3(BJ)": 1.15, "rev-vdW-DF2": 0.98, "RPBE": 1.07, "ωB97M-V": 1.19}, "agreement": "The slab's 4 methods with dispersion span 0.21 eV, or 20% of r²SCAN+rVV10's value.", "zero_point_term_to_add_eV": {"r²SCAN+rVV10": -0.13}}, {"quantity": "reverse barrier", "definition": "The energy of the saddle less that of the path's end.", "eV": {"r²SCAN+rVV10": 0.11, "HSE06-D3(BJ)": 0.18, "rev-vdW-DF2": 0.1, "RPBE": 0.09, "ωB97M-V": 0.32}, "agreement": "The slab's 4 methods with dispersion span 0.22 eV, or 200% of r²SCAN+rVV10's value.", "zero_point_term_to_add_eV": {"r²SCAN+rVV10": -0.02}}, {"quantity": "largest rise", "definition": "Each method's own largest rise from one state to a later one, between the reactants and the products, among the states that it calculated. In r²SCAN+rVV10 it's from the surface before the step to the products apart.", "eV": {"r²SCAN+rVV10": 1.75, "HSE06-D3(BJ)": 1.86, "rev-vdW-DF2": 1.55, "RPBE": 1.07, "ωB97M-V": 1.73}, "agreement": "The slab's 4 methods with dispersion span 0.31 eV, or 18% of r²SCAN+rVV10's value.", "zero_point_term_to_add_eV": {"r²SCAN+rVV10": -0.18}}, {"quantity": "reaction energy", "definition": "The energy of the products apart less that of the surface before the step. It's negative where the step releases energy. The surface after was relaxed from this path's end, and may not be in its lowest form.", "eV": {"r²SCAN+rVV10": 1.75, "HSE06-D3(BJ)": 1.86, "rev-vdW-DF2": 1.55, "RPBE": 0.95, "ωB97M-V": 1.73}, "agreement": "The slab's 4 methods with dispersion agree on the sign, and span 0.31 eV, or 18% of r²SCAN+rVV10's value. RPBE, without dispersion, has the same sign as r²SCAN+rVV10.", "zero_point_term_to_add_eV": {"r²SCAN+rVV10": -0.18}}, {"quantity": "reaction energy to the lowest product found", "definition": "The same equation's energy, to the lowest product of a separate search over sites and conformers, which a learned potential proposed and DFT relaxed. No path to that product was calculated. This case's series take this value. Its route or site, before it relaxed: the group's β H atom goes to the Ga atom that bore the alkyl. In it Ga6 is bonded to H129, N17, N16 and N20; H129 is bonded to Ga6.", "eV": {"r²SCAN+rVV10": 1.61, "HSE06-D3(BJ)": 1.71, "rev-vdW-DF2": 1.42, "RPBE": 0.8, "ωB97M-V": 1.59}, "agreement": "The slab's 4 methods with dispersion agree on the sign, and span 0.29 eV, or 18% of r²SCAN+rVV10's value. RPBE, without dispersion, has the same sign as r²SCAN+rVV10."}, {"quantity": "reaction energy before anything leaves", "definition": "The energy of the path's end less that of the surface before the step.", "eV": {"r²SCAN+rVV10": 0.93, "HSE06-D3(BJ)": 0.97, "rev-vdW-DF2": 0.89, "RPBE": 0.97, "ωB97M-V": 0.87}, "agreement": "The slab's 4 methods with dispersion agree on the sign, and span 0.10 eV, or 11% of r²SCAN+rVV10's value. RPBE, without dispersion, has the same sign as r²SCAN+rVV10.", "zero_point_term_to_add_eV": {"r²SCAN+rVV10": -0.11}}, {"quantity": "desorption energy of what leaves", "definition": "The energy of the products apart less that of the path's end. It includes the surface's relaxation afterwards, and no barrier to it was searched for.", "eV": {"r²SCAN+rVV10": 0.82, "HSE06-D3(BJ)": 0.89, "rev-vdW-DF2": 0.67, "RPBE": -0.02, "ωB97M-V": 0.86}, "agreement": "The slab's 4 methods with dispersion agree on the sign, and span 0.22 eV, or 27% of r²SCAN+rVV10's value.", "zero_point_term_to_add_eV": {"r²SCAN+rVV10": -0.08}}], "rate_constants": {"about": "log₁₀ of rates in s⁻¹ over one saddle at one site, by harmonic transition-state theory. Each takes its method's energies, and r²SCAN+rVV10's quantum vibrations of the atoms that the zero-point terms cover, with those under 50 cm⁻¹ raised to that. The spread is that of the methods with dispersion. It isn't the whole error, since tunnelling, other paths, anharmonic motion and the other atoms' entropy are left out. None is given where a barrier is too low for the theory, or from a molecule that the method binds by under 3kT. They haven't been checked against measurements, and aren't rates of growth or etching.", "tables": [{"of": "From the surface before the step over the saddle. The products lie above this saddle, so the whole step can be far slower.", "rates": [{"celsius": 700, "log10_per_second": {"r²SCAN+rVV10": 8.1, "HSE06-D3(BJ)": 7.5, "rev-vdW-DF2": 8.4, "RPBE": 7.9, "ωB97M-V": 7.3}, "spread_in_decades": 1.1}, {"celsius": 900, "log10_per_second": {"r²SCAN+rVV10": 8.9, "HSE06-D3(BJ)": 8.4, "rev-vdW-DF2": 9.2, "RPBE": 8.8, "ωB97M-V": 8.3}, "spread_in_decades": 0.9}, {"celsius": 1100, "log10_per_second": {"r²SCAN+rVV10": 9.6, "HSE06-D3(BJ)": 9.1, "rev-vdW-DF2": 9.7, "RPBE": 9.4, "ωB97M-V": 9.0}, "spread_in_decades": 0.7}]}, {"of": "Backwards from the path's end over the saddle. The molecule can desorb instead, so this doesn't rank gases by how readily they react.", "rates": [{"celsius": 700, "log10_per_second": {"r²SCAN+rVV10": 11.6, "HSE06-D3(BJ)": 11.2, "rev-vdW-DF2": 11.6, "RPBE": null, "ωB97M-V": 10.5}, "spread_in_decades": 1.1}, {"celsius": 900, "log10_per_second": {"r²SCAN+rVV10": 11.7, "HSE06-D3(BJ)": 11.3, "rev-vdW-DF2": 11.7, "RPBE": null, "ωB97M-V": 10.7}, "spread_in_decades": 1.0}, {"celsius": 1100, "log10_per_second": {"r²SCAN+rVV10": 11.7, "HSE06-D3(BJ)": 11.4, "rev-vdW-DF2": 11.7, "RPBE": null, "ωB97M-V": 10.9}, "spread_in_decades": 0.8}]}]}, "states": {"about": "All of these are r²SCAN+rVV10's, unless a key names another method. An atom's number is its place in the cell, and a bonded neighbour is any atom within about 1.3 times the sum of the covalent radii, which at a saddle can be a mere contact. Energies count from the surface before the step, with any arriving gas far away. An imaginary wavenumber is from DFT's curvature along a direction that the optimiser's model gave, so its size is a lower limit. Stiff vibrations are the harmonic ones above 1300 cm⁻¹, of the atoms around the reacting bonds alone. A slab's gap and edges are those of the whole thin slab at its k-points, surface states and underside included, so they aren't the material's own. Those points omit Γ, so they can overstate even the slab's gap, and serve only to compare states. Where a molecule has no bound empty level, its LUMO is a state of its box. The dipole is the whole cell's, and is positive where its positive end is on top.", "in_order": [{"state": "the surface before the step", "is": "a minimum", "energy_eV": 0.0, "lengths_Å": {"H129–Ga10": 6.15, "C127–H129": 1.1, "Ga6–C127": 2.94, "Ga6–C126": 1.98}, "bonded_neighbours_Å": {"Ga6": "N17 1.98, N16 1.99, N20 2.00, C126 1.98", "Ga10": "N22 1.88, N24 1.88, N20 1.88", "C126": "H131 1.09, H132 1.09, C127 1.53, Ga6 1.98", "C127": "H128 1.09, H130 1.10, H129 1.10, C126 1.53", "H129": "C127 1.10"}, "bader_charges_e": {"Ga6": 1.53, "Ga10": 1.59, "C126": -0.36, "C127": 0.0, "H129": -0.04}, "gap_eV": {"r²SCAN+rVV10": 3.23, "HSE06-D3(BJ)": 4.11}, "band_edges_from_the_vacuum_eV": {"r²SCAN+rVV10": {"highest_filled": -6.77, "lowest_empty": -3.55}, "HSE06-D3(BJ)": {"highest_filled": -7.3, "lowest_empty": -3.19}}, "dipole_e_Å": 0.84}, {"state": "the path's start", "is": "a minimum", "energy_eV": 0.0, "lengths_Å": {"H129–Ga10": 2.45, "C127–H129": 1.1, "Ga6–C127": 2.94, "Ga6–C126": 1.98}}, {"state": "the saddle", "is": "a saddle", "energy_eV": 1.03, "lengths_Å": {"H129–Ga10": 1.59, "C127–H129": 1.94, "Ga6–C127": 3.04, "Ga6–C126": 2.19}, "angles_deg": {"C127–H129–Ga10": 134}, "imaginary_wavenumber_per_cm": 281, "stiff_vibrations_per_cm": [1444, 1538, 1817, 3037, 3134, 3148, 3248], "bonded_neighbours_Å": {"Ga6": "N20 1.91, N17 1.92, N16 1.95, C126 2.19", "Ga10": "H129 1.59, N24 1.95, N22 1.95, N20 1.96", "C126": "H132 1.09, H131 1.09, C127 1.38, Ga6 2.19", "C127": "H130 1.08, H128 1.08, C126 1.38", "H129": "Ga10 1.59"}, "bader_charges_e": {"Ga6": 1.6, "Ga10": 1.51, "C126": -0.28, "C127": -0.01, "H129": -0.34}, "gap_eV": {"r²SCAN+rVV10": 2.84, "HSE06-D3(BJ)": 3.7}, "dipole_e_Å": 1.07}, {"state": "the path's end", "is": "a minimum", "energy_eV": 0.93, "lengths_Å": {"H129–Ga10": 1.55, "C127–H129": 2.93, "Ga6–C127": 2.48, "Ga6–C126": 2.66}, "stiff_vibrations_per_cm": [1369, 1457, 1623, 1974, 3096, 3096, 3186, 3208], "bonded_neighbours_Å": {"Ga6": "N20 1.90, N17 1.90, N16 1.92, C127 2.48", "Ga10": "H129 1.55, N24 1.96, N22 1.97, N20 2.00", "C126": "H132 1.08, H131 1.09, C127 1.34", "C127": "H128 1.09, H130 1.09, C126 1.34, Ga6 2.48", "H129": "Ga10 1.55"}, "bader_charges_e": {"Ga6": 1.6, "Ga10": 1.49, "C126": -0.1, "C127": -0.14, "H129": -0.39}, "gap_eV": {"r²SCAN+rVV10": 3.18, "HSE06-D3(BJ)": 4.1}, "dipole_e_Å": 0.98}, {"state": "the surface after the step", "is": "a minimum", "lengths_Å": {"H129–Ga10": 1.55}, "stiff_vibrations_per_cm": [1991], "bonded_neighbours_Å": {"Ga6": "N20 1.86, N17 1.87, N16 1.89", "Ga10": "H129 1.55, N24 1.97, N22 1.97, N20 2.01", "H129": "Ga10 1.55"}, "bader_charges_e": {"Ga6": 1.6, "Ga10": 1.48, "H129": -0.37}, "gap_eV": {"r²SCAN+rVV10": 3.2, "HSE06-D3(BJ)": 4.09}, "band_edges_from_the_vacuum_eV": {"r²SCAN+rVV10": {"highest_filled": -7.13, "lowest_empty": -3.92}, "HSE06-D3(BJ)": {"highest_filled": -7.65, "lowest_empty": -3.56}}, "dipole_e_Å": 0.63}, {"state": "the leaving gas", "is": "a molecule of C₂H₄", "stiff_vibrations_per_cm": [1385, 1471, 1683, 3120, 3139, 3196, 3226], "bonded_neighbours_Å": {"C126": "H131 1.08, H132 1.08, C127 1.32", "C127": "H130 1.08, H128 1.08, C126 1.32"}, "bader_charges_e": {"C126": -0.03, "C127": -0.03}, "homo_lumo_gap_eV": {"r²SCAN+rVV10": 6.24, "HSE06-D3(BJ)": 7.1}}]}, "structures": {"about": "Positions in Å of the reacting groups and the atoms that hold them, with the vacuum along +z. The slab is periodic in its plane, so two bonded atoms may be printed a cell apart. The minima and saddles are r²SCAN+rVV10's.", "the path's start": "Ga6 3.65 3.22 16.55; Ga10 3.67 6.34 16.11; N16 4.59 1.62 15.80; N17 1.84 3.18 15.77; N20 4.62 4.76 15.74; N22 1.81 6.34 15.77; N24 4.59 7.96 15.78; C126 3.65 3.61 18.49; C127 3.67 5.12 18.79; H128 4.62 5.58 18.52; H129 2.83 5.65 18.31; H130 3.54 5.33 19.86; H131 2.75 3.16 18.93; H132 4.51 3.14 18.97", "the saddle": "Ga6 3.66 3.23 16.34; Ga10 3.67 6.35 16.42; N16 4.59 1.61 15.79; N17 1.83 3.18 15.77; N20 4.61 4.77 15.74; N22 1.83 6.35 15.76; N24 4.59 7.94 15.77; C126 3.68 3.26 18.53; C127 3.65 4.51 19.10; H128 4.57 4.99 19.42; H129 3.66 6.11 17.99; H130 2.72 4.96 19.42; H131 2.76 2.68 18.58; H132 4.62 2.72 18.58", "the path's end": "Ga6 3.66 3.18 16.29; Ga10 3.66 6.38 16.51; N16 4.61 1.59 15.78; N17 1.82 3.18 15.79; N20 4.59 4.77 15.80; N22 1.83 6.36 15.77; N24 4.59 7.94 15.76; C126 3.67 2.20 18.76; C127 3.63 3.54 18.74; H128 4.54 4.13 18.81; H129 3.67 6.38 18.06; H130 2.69 4.07 18.76; H131 2.76 1.62 18.76; H132 4.62 1.67 18.81"}, "run_times": ["relaxations with the learned potential PET-MAD and D3(BJ) (132 atoms): 31 s on 8 vCPUs (AMD EPYC).", "search for the step's paths with the learned potential PET-MAD and D3(BJ) (132 atoms): 1,475 s on 16 vCPUs (AMD EPYC).", "r²SCAN+rVV10 relaxation in our DFT code, with the learned potential PET-MAD choosing the steps, 4 runs (126 to 132 atoms): 100 to 176 s each on 16 vCPUs (AMD EPYC, Intel Xeon).", "r²SCAN+rVV10 single point in our DFT code, with a search for lower electronic states, 7 runs (126 to 132 atoms): 198 to 478 s each on 16 vCPUs (AMD EPYC, Intel Xeon).", "r²SCAN+rVV10 search for saddles and their ends in our DFT code, with the learned potential PET-MAD choosing the steps (132 atoms): 1,381 s on 16 vCPUs (Intel Xeon 6975P-C).", "search for the lowest product with the learned potential PET-MAD and D3(BJ) (132 atoms): 331 s on 16 vCPUs (AMD EPYC).", "r²SCAN+rVV10 relaxation of a molecule in our DFT code, with the learned potential PET-MAD choosing the steps (6 atoms): 36 s on 8 vCPUs (Intel Xeon).", "r²SCAN+rVV10 single point of a molecule in our DFT code, with a search for lower electronic states (6 atoms): 85 s on 8 vCPUs (Intel Xeon).", "rev-vdW-DF2 single point in our DFT code, with a search for lower electronic states, 2 runs (126 to 132 atoms): 151 to 291 s each on 16 vCPUs (AMD EPYC 9755, Intel Xeon).", "RPBE single point in our DFT code, with a search for lower electronic states, 2 runs (126 to 132 atoms): 210 to 308 s each on 16 vCPUs (Intel Xeon).", "HSE06-D3(BJ) single point in our DFT code, with a search for lower electronic states (126 atoms): 27 s on one H100.", "ωB97M-V single point in our DFT code, with a search for lower electronic states (126 atoms): 67 s on one H100.", "rev-vdW-DF2 single point of a molecule in our DFT code, with a search for lower electronic states (6 atoms): 25 s on 8 vCPUs (Intel Xeon).", "RPBE single point of a molecule in our DFT code, with a search for lower electronic states (6 atoms): 15 s on 8 vCPUs (Intel Xeon).", "HSE06-D3(BJ) single point of a molecule in our DFT code, with a search for lower electronic states (6 atoms): 30 s on 8 vCPUs (Intel Xeon).", "ωB97M-V single point of a molecule in our DFT code, with a search for lower electronic states (6 atoms): 99 s on 8 vCPUs (Intel Xeon).", "HSE06-D3(BJ) single point in our DFT code, with a search for lower electronic states (132 atoms): 2,538 s on 16 vCPUs (Intel Xeon).", "a run of our DFT code that needed more memory, 2 runs (132 atoms): 1,589 to 7,695 s each on 16 vCPUs (AMD EPYC, Intel Xeon).", "ωB97M-V single point in our DFT code, with a search for lower electronic states (132 atoms): 3,373 s on 32 vCPUs (AMD EPYC 9755).", "rev-vdW-DF2 single points on 3 structures in our DFT code, with a search for lower electronic states (132 atoms): 305 s on 16 vCPUs (AMD EPYC 9R45).", "RPBE single points on 3 structures in our DFT code, with a search for lower electronic states (132 atoms): 211 s on 16 vCPUs (AMD EPYC).", "HSE06-D3(BJ) single points on 3 structures in our DFT code, with a search for lower electronic states (132 atoms): 7,511 s on 16 vCPUs (Intel Xeon).", "ωB97M-V single points on 3 structures in our DFT code, with a search for lower electronic states (132 atoms): 194 s on one H100.", "r²SCAN+rVV10 force constants by finite differences in our DFT code, 4 runs (126 to 132 atoms): 1,179 to 3,306 s each on 16 vCPUs (Intel Xeon).", "r²SCAN+rVV10 force constants by finite differences in our DFT code (6 atoms): 198 s on 8 vCPUs (Intel Xeon)."]}